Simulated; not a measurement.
{"title": "A matched pair for the selective deposition of Mo: MoO₂Cl₂, with no inhibitor, on O-covered Ru and on HfO₂", "precursor": "MoO₂Cl₂ [dichlorodioxomolybdenum]", "co-reactant": "H₂ [hydrogen]", "series": ["Selective deposition: MoO₂Cl₂ [dichlorodioxomolybdenum], with no inhibitor, on two surfaces. The first is each member in turn, and the second is amorphous HfO₂ with 6.7 OH per nm²"], "method": "Plane-wave PAW DFT, on periodic slabs. Learned potentials quenched any glass and proposed the poses and paths, and r²SCAN+rVV10 refined the lowest, so it gives the structures, bond lengths and charges. The other functionals' energies are single points on those structures, with hybrids only where the slab has a gap. A lower pose or path may exist, and only a few sorts of first reaction were searched.", "known_errors": "Such calculations failed our test of whether they predict a measured selectivity. A kinetic rule, which we fixed beforehand, turned their energies into a call of growth on one surface, on the other, or with no selectivity. It was right for 22 of 50 published cases (44%), where always saying “no selectivity” is right for 25. Of the 25 selective cases it got 6 and had 3 backwards, and it called 9 of the other 25 selective. Where all the functionals agreed it was right for 19 of 38. On 24 further cases it got 11, as does that same guess. This tests the slabs, the energies and that rule together, and says nothing of any one energy's accuracy. The simpler comparisons of rates that are given here weren't tested themselves, and neither they nor the methods' agreement should be read as a forecast of whether or where a film grows. Each surface is one small, ideal patch, which is taken to stay as it is. A rate is that of the most reactive site that was found, however scarce, so a face with few such sites can seem as reactive as one with many. Steps, grain boundaries, dirt, later reactions, the precursor's decomposition in the gas and the growth of nuclei are left out, so a ratio of first steps' rates isn't a film's selectivity. This method's transition states missed our check against measurements: r²SCAN+rVV10 put 18 of 19, mostly of small molecules on silicon and metals, lower against the gas than experiments do, and was off by 0.38 eV on average (76% of their mean size, or 3.7 decades in a rate at 250 °C), and rev-vdW-DF2 by 0.30 eV (59%). A second check judged r²SCAN+rVV10's mean errors by pass marks that we fixed beforehand. Its measurements are mostly of small molecules, and its desorptions mostly of weakly bound ones, near 200 K. The 55 free-energy barriers to desorption from metals were 22% off, mostly too high, which passes, but is no better than guessing one value for all (rev-vdW-DF2 was 30% off, mostly too low, and misses). Without Au and Ag r²SCAN+rVV10's error is 32%, which would miss. The 31 on bare oxides and graphite were 18% off, which passes (rev-vdW-DF2 was 29% off, and misses). The 20 prefactors of desorption were 1.5 decades off, mostly too high, which only just passes, but is no better than guessing one value for all. The 16 free-energy barriers to a first reaction on metals were 26% off, mostly too low, which misses (rev-vdW-DF2 was 26% off, mostly too low, and misses). The 14 free-energy barriers to a layer's decomposition on metals were 51% off, mostly too high, which misses, and is no better than guessing one value for all (rev-vdW-DF2 was 50% off, and misses). The worst was four times too high, in a perfect layer that left its fragments no free site, and 3 more layers gave no value. The 10 chances that a precursor reacts at a collision were 4.2 decades off, too high in 8, which misses, and is no better than guessing one value for all (rev-vdW-DF2 was 4.0 decades off, too high in 8, and misses). About half of those references are our estimates from the dose that saturates a face, whereas the calculation is for its best site. The 12 chances that H₂ or CH₄ reacts at a collision with a metal were 1.6 decades off, too high in 12, which passes (rev-vdW-DF2 was 1.0 decades off, too high in 10, and passes). The 43 full layers' densities were 27% off, which misses. On metals the outcome was right for 42 of 43 molecules that react on heating, and 18 of 27 that leave whole, which misses. Another 5 of its slowest cases hadn't ended. No rate was checked for a precursor of Mo, Ru or Hf, on a native oxide, or for any precursor on a layer.", "definitions": "Energies are electronic ones, in eV, with no zero-point term. A binding energy, a top and a reaction energy count from the surface and the molecule apart, and are negative where they lie lower. A reaction's top is its highest saddle, or what stands in for one, and its products may lie higher still. Its barrier is that top above the whole molecule's bound state, as it's given. No barrier was searched between that state and the gas or a path's start, so the desorption barrier is taken as the binding's size. A reaction's values are those of the site where its path was followed, and its product may lie lower at another. A table of the fastest reaction's rates takes each method's own fastest at each temperature. A star marks what is bound to the surface, and ·H a molecule or ligand that has taken up a hydrogen.", "rates": {"about": "Rates are by transition-state theory, from each named method's energies on r²SCAN+rVV10's structures, with a value for each temperature. The spread is the range of the methods' logarithms. rev-vdW-DF2 and optB88-vdW are close kin, so their agreement shows little. Gases are ideal, with their translation, rigid rotation, symmetry number and spin. Calculated vibrations are r²SCAN+rVV10's harmonic ones, of the whole molecule and of the surface's light atoms that it engages. A small imaginary one counts as real, and any under 50 cm⁻¹ is raised to that. Estimated vibrations come from a rule of ours, which turns a gas's rigid motions into soft vibrations and is fitted to calculated ones, so their prefactors are only typical ones. On 919 calculated states, most of them outside that fit, it misses the free energy's thermal part by 12% on average (about 13-fold in a rate at 280 °C), and by far more with bulky ligands, so it's shifted to match a like calculated state where there is one. Where H₂ meets a precursor's fragment, the estimate for a top or an added product is instead the median of the like calculated ones, which misses those by 7% on average. Every site is taken to cover 0.2 nm², to match the calculated one, to ignore its neighbours and to trap each molecule that strikes it while it's empty. Desorption follows from that by detailed balance. “At once” marks a constant over kT/h, about 10¹³ s⁻¹, where this theory fails and no spread is given. A reaction's rate is how fast an unreacted site is converted for good, if that were its only reaction. A product can fall back until its by-product leaves, or until a further step uses it up, which is assumed to take a second. Only the time that a site spends unreacted is counted, so a rate can exceed that step's. A reaction with no barrier, whose product lies below the bound molecule, is taken straight from the gas, with no wait as that molecule, so its rate is an upper limit. An H atom that splits off an arriving molecule on a metal is assumed not to return. The rate includes the wait for a molecule, so it can't exceed the collisions, and methods that all reach that limit may still differ on the barrier. Tunnelling, other conformers and a weakly bound molecule's free gliding are left out, so the spread isn't the whole error. These are single steps on an ideal face, and not rates of growth.", "celsius": [250, 400, 550], "pressures_Pa": {"precursor": 10, "co-reactant": 100}}, "surfaces": {"O-covered Ru": {"is": "Ru(0001), with a quarter layer of O in hcp hollows (2×2)", "work_function_eV": {"r²SCAN+rVV10": 5.29}}, "HfO₂": {"is": "amorphous HfO₂ with 6.7 OH per nm²", "note": "This is one patch of 1.2 nm² of one glass, whose sites differ from each other and from other patches'.", "slab's_band_edges_from_the_vacuum_eV": {"r²SCAN+rVV10": {"highest_filled": -5.69, "lowest_empty": -1.4}, "HSE06-D3(BJ)": {"highest_filled": -6.39, "lowest_empty": -1.07}}}}, "precursor_on_the_clean_surfaces": {"O-covered Ru": {"cell": "1.01 nm², 68 atoms before the gas, 3×3 k-points and 540 eV", "whole_molecule": {"held_by": "1 bond between its Mo and the face's O, 1 bond between its Mo and the face's Ru, 2 bonds between its Cl and the face's Ru and 2 bonds between its O and the face's Ru", "shortest_distances_Å": {"its Mo to the face's O": 2.01, "its Mo to the face's Ru": 2.77, "its Cl to the face's Ru": 2.43}, "its_most_stretched_bond": "Mo–O, by 14%", "bader_charge_of_the_bound_molecule_e": -0.5, "binding_energy_eV": {"r²SCAN+rVV10": -2.5, "rev-vdW-DF2": -1.97, "optB88-vdW": -2.01, "spread": "0.53 eV (21%)"}, "vibrations": "calculated", "desorption": {"log10_prefactor_per_second_at_400_C": 17.5, "log10_rate_constant_per_second": {"r²SCAN+rVV10": [-5.5, -0.3, 2.9], "rev-vdW-DF2": [-0.4, 3.7, 6.2], "optB88-vdW": [-0.7, 3.4, 5.9], "spread": [5.1, 4.0, 3.3]}}}, "fastest_reaction_by_r²SCAN+rVV10_at_400_C": {"equation": "MoO₂Cl₂ → MoO₂Cl* + Cl*", "doubts": ["Some of these results are doubtful; see the notes after them."], "sort": "scission of its Mo–Cl bond", "bader_charge_of_the_gas's_atoms_at_its_end_e": -0.31, "reaction_energy_eV": {"r²SCAN+rVV10": -3.06, "rev-vdW-DF2": -2.6, "optB88-vdW": -2.61, "spread": "0.46 eV (15%)"}, "vibrations": "calculated", "notes_on_the_results": {"doubts": ["No barrier was found on the path to its product, so its rate is an upper limit.", "Its reaction energy is that of a lower form of the product, to which no way was calculated."]}}, "log10_rate_of_the_fastest_reaction_per_site_per_second": {"r²SCAN+rVV10": [4.2, 4.2, 4.0], "rev-vdW-DF2": [4.2, 4.1, 2.1], "optB88-vdW": [4.2, 4.1, 2.1], "spread": [0.0, 0.1, 1.9]}, "other_reactions": [{"equation": "MoO₂Cl₂ → MoOCl₂* + O*", "doubts": ["Some of these results are doubtful; see the notes after them."], "r²SCAN+rVV10": {"reaction_energy_eV": -1.99}, "notes_on_the_results": {"doubts": ["At 400 °C its product mostly falls back.", "One of its bonds parts where no saddle was located, so its saddle is that of another stage."]}}]}, "HfO₂": {"cell": "1.19 nm², 105 atoms before the gas, 1×1 k-points and 540 eV", "doubts": ["Some of these results are doubtful; see the notes after them."], "whole_molecule": {"held_by": "2 bonds between its Mo and the face's O, 1 bond between its O and the face's Hf, 1 hydrogen bond between its Cl and the face's H and 1 hydrogen bond between its O and the face's H", "shortest_distances_Å": {"its Mo to the face's O": 2.07, "its O to the face's Hf": 2.21, "its Cl to the face's H": 2.14}, "its_most_stretched_bond": "Mo–Cl, by 9%", "bader_charge_of_the_bound_molecule_e": -0.22, "binding_energy_eV": {"r²SCAN+rVV10": -1.92, "rev-vdW-DF2": -1.5, "optB88-vdW": -1.7, "HSE06-D3(BJ)": -1.88, "ωB97M-V": -1.86, "spread": "0.42 eV (22%)"}, "vibrations": "calculated", "desorption": {"log10_prefactor_per_second_at_400_C": 18.1, "log10_rate_constant_per_second": {"r²SCAN+rVV10": [0.8, 4.7, 7.1], "rev-vdW-DF2": [4.8, 7.8, 9.7], "optB88-vdW": [3.0, 6.4, 8.5], "HSE06-D3(BJ)": [1.3, 5.0, 7.4], "ωB97M-V": [1.4, 5.1, 7.5], "spread": [4.0, 3.1, 2.6]}}}, "fastest_reaction_by_r²SCAN+rVV10_at_400_C": {"equation": "O–H* + MoO₂Cl₂ → O–MoO₂Cl* + HCl", "doubts": ["Some of these results are doubtful; see the notes after them."], "sort": "exchange of its Cl with the face's O–H", "lengths_at_its_top_Å": {"O–H, parting": 1.37, "H–Cl, forming": 1.44, "Mo–O, forming": 1.89}, "barrier_eV": {"r²SCAN+rVV10": 0.59, "rev-vdW-DF2": 0.48, "optB88-vdW": 0.54, "HSE06-D3(BJ)": 0.46, "ωB97M-V": 0.71, "spread": "0.25 eV (42%)"}, "reaction_energy_with_the_by_product_in_the_gas_eV": {"r²SCAN+rVV10": -1.02, "rev-vdW-DF2": -0.77, "optB88-vdW": -0.89, "HSE06-D3(BJ)": -1.1, "ωB97M-V": -1.01, "spread": "0.33 eV (32%)"}, "the_same_with_the_product_settled_to_a_lower_form_which_the_rates_do_not_use_eV": {"r²SCAN+rVV10": -1.22, "rev-vdW-DF2": -0.93, "optB88-vdW": -1.05, "HSE06-D3(BJ)": -1.31, "ωB97M-V": -1.21, "spread": "0.38 eV (31%)"}, "desorption_barrier_of_the_by_product_eV": {"r²SCAN+rVV10": 0.36, "rev-vdW-DF2": 0.33, "optB88-vdW": 0.36, "HSE06-D3(BJ)": 0.38, "ωB97M-V": 0.28, "spread": "0.10 eV (28%)"}, "vibrations": "calculated", "log10_prefactor_per_second_at_400_C": 12.4, "notes_on_the_results": {"doubts": ["An approximate top stands in for its transition state, so its rate is rough.", "Its top is a saddle that a separate search of ours found, and wasn't converged again here."]}}, "log10_rate_of_the_fastest_reaction_per_site_per_second": {"r²SCAN+rVV10": [4.2, 4.2, 4.1], "rev-vdW-DF2": [4.2, 4.2, 4.0], "optB88-vdW": [4.2, 4.2, 4.1], "HSE06-D3(BJ)": [4.2, 4.2, 4.1], "ωB97M-V": [4.2, 4.2, 4.1], "spread": [0.0, 0.0, 0.1]}, "other_reactions": [{"equation": "MoO₂Cl₂ → MoO₂Cl* + Cl*", "doubts": ["Some of these results are doubtful; see the notes after them."], "r²SCAN+rVV10": {"reaction_energy_eV": -1.87}, "notes_on_the_results": {"doubts": ["At 400 °C its product mostly falls back.", "One of its bonds parts where no saddle was located, so its saddle is that of another stage.", "Its saddle is very loose, or another motion's."]}}, {"equation": "O–H* + MoO₂Cl₂ → O–MoOCl₂(OH)*", "doubts": ["Some of these results are doubtful; see the notes after them."], "r²SCAN+rVV10": {"reaction_energy_eV": -1.96}, "notes_on_the_results": {"doubts": ["At 400 °C its product mostly falls back.", "Its reaction energy is that of a lower form of the product, to which no way was calculated."]}}], "notes_on_the_results": {"doubts": ["D3's coefficients for Mo switch near these structures, by a step of about 0.09 eV for each such atom, so HSE06-D3(BJ)'s values are less sure."]}}}, "co_reactant_on_the_clean_surface": {"O-covered Ru": {"cell": "1.01 nm², 68 atoms before the gas, 3×3 k-points and 540 eV", "whole_molecule": {"held_by": "2 bonds between its H and the face's Ru", "shortest_distances_Å": {"its H to the face's Ru": 1.75}, "its_most_stretched_bond": "H–H, by 18%", "bader_charge_of_the_bound_molecule_e": -0.02, "binding_energy_eV": {"r²SCAN+rVV10": -0.7, "rev-vdW-DF2": -0.54, "optB88-vdW": -0.46, "spread": "0.24 eV (34%)"}, "vibrations": "calculated", "desorption": {"log10_prefactor_per_second_at_400_C": 14.7, "log10_rate_constant_per_second": {"r²SCAN+rVV10": [8.7, 10.0, 10.9], "rev-vdW-DF2": [10.3, 11.3, 11.9], "optB88-vdW": [11.0, 11.9, 12.4], "spread": [2.3, 1.9, 1.5]}}}, "fastest_reaction_by_r²SCAN+rVV10_at_400_C": {"equation": "H₂ → H* + H*, on the face's metal atoms", "doubts": ["Some of these results are doubtful; see the notes after them."], "sort": "scission of its H–H bond on the face's metal atoms", "lengths_at_its_top_Å": {"H–H, parting": 1.23}, "bader_charge_of_the_gas's_atoms_at_its_end_e": -0.46, "barrier_eV": {"r²SCAN+rVV10": 0.09, "rev-vdW-DF2": 0.1, "optB88-vdW": 0.14, "spread": "0.05 eV"}, "top_eV": {"r²SCAN+rVV10": -0.61, "rev-vdW-DF2": -0.44, "optB88-vdW": -0.32, "spread": "0.29 eV (48%)"}, "reaction_energy_eV": {"r²SCAN+rVV10": -0.86, "rev-vdW-DF2": -0.68, "optB88-vdW": -0.55, "spread": "0.31 eV (36%)"}, "vibrations": "calculated", "log10_prefactor_per_second_at_400_C": 12.9, "notes_on_the_results": {"doubts": ["By r²SCAN+rVV10 at 400 °C its H could return within a second, so its rate holds only if that H is carried off.", "Its reaction energy is that of a lower form of the product, to which no way was calculated."]}}, "log10_rate_of_the_fastest_reaction_per_site_per_second": {"r²SCAN+rVV10": [6.2, 6.2, 6.1], "rev-vdW-DF2": [6.2, 6.1, 6.0], "optB88-vdW": [6.2, 6.0, 5.8], "spread": [0.0, 0.2, 0.3]}, "other_reactions": [{"equation": "H₂ → H* + H*, with one H going to the face's O", "doubts": ["Some of these results are doubtful; see the notes after them."], "r²SCAN+rVV10": {"top_eV": 0.56, "reaction_energy_eV": -0.44}, "notes_on_the_results": {"doubts": ["At 400 °C its product mostly falls back.", "Its reaction energy is that of a lower form of the product, to which no way was calculated."]}}]}}, "co_reactant_on_what_the_precursor_leaves_at_250_C": {"HfO₂": {"the_fragment": "It's the product of O–H* + MoO₂Cl₂ → O–MoO₂Cl* + HCl. The fragment is taken as given. By r²SCAN+rVV10 at 250 °C and 10 Pa it forms at 10^4.2 s⁻¹ for each site. That first reaction has doubts of its own. An atom that is called the face's may be the fragment's.", "cell": "1.19 nm², 108 atoms before the gas, 1×1 k-points and 540 eV", "doubts": ["Some of these results are doubtful; see the notes after them."], "whole_molecule": {"held_by": "no bond or hydrogen bond, going by distances", "shortest_distances_Å": {"its H to the face's Hf": 3.26}, "bader_charge_of_the_bound_molecule_e": 0.0, "binding_energy_eV": {"r²SCAN+rVV10": -0.11, "rev-vdW-DF2": -0.09, "optB88-vdW": -0.12, "HSE06-D3(BJ)": -0.13, "ωB97M-V": -0.13, "spread": "0.04 eV (36%)"}, "vibrations": "calculated", "desorption": {"log10_prefactor_per_second_at_400_C": 12.9, "log10_rate_constant_per_second": {"r²SCAN+rVV10": [12.9, 12.9, 12.9], "rev-vdW-DF2": ["at once", 13.1, 13.0], "optB88-vdW": [12.8, 12.9, 12.8], "HSE06-D3(BJ)": [12.7, 12.8, 12.8], "ωB97M-V": [12.7, 12.8, 12.8], "spread": [null, 0.3, 0.2]}}}, "fastest_reaction_by_r²SCAN+rVV10_at_400_C": {"equation": "MoO₂Cl* + H₂ → MoHO₂* + HCl", "sort": "transfer of its hydrogen to the fragment's Cl", "lengths_at_its_top_Å": {"H–H, parting": 0.98, "H–Cl, forming": 1.57, "Mo–H, forming": 1.86}, "barrier_eV": {"r²SCAN+rVV10": 1.25, "rev-vdW-DF2": 1.19, "optB88-vdW": 1.25, "HSE06-D3(BJ)": 1.26, "ωB97M-V": 1.45, "spread": "0.26 eV (21%)"}, "top_eV": {"r²SCAN+rVV10": 1.14, "rev-vdW-DF2": 1.1, "optB88-vdW": 1.13, "HSE06-D3(BJ)": 1.13, "ωB97M-V": 1.32, "spread": "0.22 eV (19%)"}, "reaction_energy_with_the_by_product_in_the_gas_eV": {"r²SCAN+rVV10": 1.45, "rev-vdW-DF2": 1.33, "optB88-vdW": 1.4, "HSE06-D3(BJ)": 1.32, "ωB97M-V": 1.21, "spread": "0.24 eV (17%)"}, "desorption_barrier_of_the_by_product_eV": {"r²SCAN+rVV10": 0.41, "rev-vdW-DF2": 0.37, "optB88-vdW": 0.4, "HSE06-D3(BJ)": 0.39, "ωB97M-V": 0.15, "spread": "0.26 eV (63%)"}, "vibrations": "calculated", "log10_prefactor_per_second_at_400_C": 10.5}, "log10_rate_of_the_fastest_reaction_per_site_per_second": {"r²SCAN+rVV10": [-7.9, -5.2, -3.6], "rev-vdW-DF2": [-7.3, -4.9, -3.4], "optB88-vdW": [-7.6, -5.1, -3.5], "HSE06-D3(BJ)": [-7.6, -5.1, -3.5], "ωB97M-V": [-9.5, -6.6, -4.7], "spread": [2.2, 1.7, 1.3]}, "other_reactions": [{"equation": "MoO₂Cl* + H₂ → MoHOCl(OH)*", "r²SCAN+rVV10": {"top_eV": 1.35, "reaction_energy_eV": 0.51}, "notes_on_the_results": {"doubts": ["At 400 °C its product mostly falls back."]}}], "notes_on_the_results": {"doubts": ["D3's coefficients for Mo switch near these structures, by a step of about 0.09 eV for each such atom, so HSE06-D3(BJ)'s values are less sure."]}}}, "comparison": {"about": "These are calculated steps on ideal slabs, and no forecast of whether or where a film grows, even where the methods agree. A rule that we built on such steps called 22 of 50 published cases of selective deposition rightly (44%), where always saying “no selectivity” gets 25. What follows comes from the same states as the rates above. The precursor's uptake is how often an empty site gains it for at least a second. Where the bound molecule stays that long, every collision is assumed to count, less any that a calculated saddle before that state turns back. Otherwise it's the collisions times the chance of its likeliest reaction that leaves its central atom there. It has a range where a product can fall back or carry that atom off, or where the whole molecule, if it ignored its neighbours, would fill most sites but leaves within a second, as the further step that uses that state up takes a second or no time. Where r²SCAN+rVV10 has a by-product leave within that second, its calculated exit is the further step, and gives no range.", "log10_of_the_precursor's_uptake_on_O-covered Ru_over_that_on_HfO₂": {"r²SCAN+rVV10": [0.0, 0.0, -0.1], "rev-vdW-DF2": [0.0, 0.0, "-1.9 to 0.1"], "optB88-vdW": [0.0, 0.0, "-1.9 to 0.0"], "spread": [0.0, 0.0, 1.8]}, "at_400_C": "By r²SCAN+rVV10, on O-covered Ru the precursor binds by 2.5 eV and stays, and is assumed to be taken up at every collision, which is an upper limit, as any barrier on its way in is left out. On HfO₂ the precursor is taken up by reacting (O–H* + MoO₂Cl₂ → O–MoO₂Cl* + HCl), at very roughly 10^4 s⁻¹. On HfO₂ the top is approximate, so the rate is rough. Its calculated uptake is within tenfold on the two by all 3 methods. It's over 1 s⁻¹ on both by all 3 methods."}}